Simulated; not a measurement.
{"formula": "Bi2Cu2O2TeSe", "space_group": "P4mm", "property": "surface energy and band edges", "of": {"face": "(1 0 2)", "terminations": ["half a plane of Cu, with O at 1.36 Å beneath it as cut", "half a plane of Cu, with O at 0.15 Å and Se at 0.55 Å beneath it as cut"]}, "method": {"name": "r²SCAN on a slab, with HSE06 for the band edges that are marked so", "program": "dft", "known_error": "We haven't tested such a face's values against measurement."}, "notes": ["The surface stress is rough: in our test on one face of a metal, it went from 0.8 to 1.9 N/m with the mesh and the thickness.", "The cut leaves half of one plane on each side, and a face that ends in a whole plane can have very different values.", "The cut breaks 4.1 Bi–O (2.32 to 2.36 Å), 4.1 Bi–Te (3.37 Å), 4.1 Cu–Te (2.67 Å) and 2.1 Cu–Se (2.48 Å) bonds per nm², besides 4.1 Bi–Se (3.31 Å) and 4.1 Cu–Cu (2.81 Å) contacts, for the two new faces together.", "The slab's two sides differ, so its energy and stress are their means, and any pair of numbers is in the order of the terminations.", "The slab is bare and stoichiometric. A learned potential (PET-OMat) chose its cut and starting positions, from which r²SCAN relaxed it, with its middle held. A reconstruction may have been missed.", "The remaining notes are on the crystal's structure and ground state.", "r²SCAN puts Cu's and Ag's filled d levels too high, so such a compound's gap is typically 0.6 to 1.1 eV too narrow, and can close.", "With spin–orbit coupling a gap in r²SCAN is usually too narrow, so it needn't be nearer the real one than the gap without."], "caution": "Some of these results are doubtful; see the notes after them.", "values": {"mean_surface_energy_J_per_m2": 0.46, "ionisation_energy_eV": null, "electron_affinity_eV": null, "mean_tensile_surface_stress_averaged_over_directions_N_per_m": 0.0, "outer_atoms_move_out_from_slab_middle_A": [{"Cu": -1.27}, {"Cu": -0.88}]}, "structure": {"cell": {"a": 3.973, "c": 9.343}, "sites": [["Bi", "1a", 0, 0, 0], ["Bi", "1b", 0.5, 0.5, 0.2642], ["Cu", "2c", 0.5, 0, 0.6536], ["O", "2c", 0.5, 0, 0.1286], ["Te", "1a", 0, 0, 0.4628], ["Se", "1b", 0.5, 0.5, 0.8128]], "relaxed_in": "r²SCAN", "starting_structure": "a calculated one from the Open Quantum Materials Database", "slab": {"atoms": 96, "thickness_A": 18.2, "surface_cell": {"a": 3.97, "b": 24.53, "gamma": 90.0}}}, "ground_state": {"method": "r²SCAN", "program": "dft", "energy_above_hull_meV_per_atom": 24, "magnetic_order": "none"}, "notes_on_the_results": {"notes": ["Once relaxed, the slab seems to have an electric field inside, which tilts its levels from one face to the other. So its levels are unreliable, and aren't given as values.", "Relaxing forms new Cu–Cu bonds of 2.40 Å in place of severed ones.", "It moves Cu atoms by up to 2.5 Å, so the values are of a face that has rearranged, and may no longer end as it was cut.", "The slab has no gap, because its faces have states of their own or charge passes between them. Moments or a larger reconstruction could open a gap and lower the energy.", "The values leave out spin–orbit coupling, which takes the crystal's gap from 0.18 to 0.00 eV, and can move both band edges. If it inverts the bands, the real face may have states that cross the gap.", "Another cut of this face gives 0.39 J/m², as the mean of its two sides.", "The remaining notes are on the crystal's structure and ground state.", "Spin–orbit coupling takes the ground state's density of states at the Fermi level from 0.00 to 0.03 per eV per atom."]}, "run_times": {"this_property": ["The learned potential PET-OMat, first guess at the structure, which DFT may not use (8 atoms): 11 s on 4 vCPUs (AMD EPYC).", "The learned potential PET-OMat, screening and relaxations of candidate slabs, 3 runs (at most 128 atoms): from 38 s (1 face) to 7.5 min (13 faces) on 16 vCPUs (AMD EPYC), summing to 9.2 min.", "r²SCAN single point, 23 runs: from 16 s (24 atoms, 24 k-points, cell with vacuum) to 6.8 min (96 atoms, 42 k-points, cell with vacuum) on 16 vCPUs (AMD EPYC), summing to 43 min.", "r²SCAN single point, 10 runs: from 15 s (8 atoms, 216 k-points) to 1.7 min (8 atoms, 1,540 k-points) on 4 vCPUs (AMD EPYC), summing to 8.4 min.", "r²SCAN relaxation in a fixed cell, 14 runs (cell with vacuum): from 31 s (24 atoms, 18 k-points, 8 steps) to 14 min (96 atoms, 20 k-points, 9 steps) on 16 vCPUs, summing to 32 min.", "r²SCAN single point with band energies, 3 runs (bands at 21 k-points, cell with vacuum): from 69 s (40 atoms, 24 k-points) to 3.9 min (40 atoms, 84 k-points) on 16 vCPUs (AMD EPYC), summing to 7.7 min.", "r²SCAN single point with band energies, 2 runs (8 atoms, bands at 1 k-point): 10 s (147 k-points) and 10 s (150 k-points) on 4 vCPUs (AMD EPYC).", "HSE06 single point with band energies (8 atoms, 147 k-points, bands at 5 k-points): 24 s on 16 vCPUs (AMD EPYC).", "HSE06 single point (8 atoms, 147 k-points): 32 s on 16 vCPUs (AMD EPYC).", "HSE06 single point with band energies (8 atoms, 147 k-points, bands at 5 k-points): 1.9 min on 16 vCPUs (Intel Xeon).", "HSE06 single point, 5 runs (cell with vacuum): from 83 s (24 atoms, 10 k-points) to 7.9 min (64 atoms, 6 k-points) on 16 vCPUs (AMD EPYC), summing to 16 min.", "Together these used 30 vCPU-hours.", "These runs were for 5 cuts of its faces together."]}}